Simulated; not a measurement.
{"formula": "CoGaRhO4", "space_group": "P4_122", "property": "effective masses", "method": {"name": "r²SCAN+U without spin–orbit coupling or phonons, as the bare bands' conductivity masses, averaged over each edge's carriers at 300 K", "program": "The DFT code and BoltzTraP2 26.3.1", "known_error": "We have no test on magnets, whose masses depend strongly on the functional and the U."}, "notes": ["A carrier's mass is the harmonic mean over directions.", "The distance to the next band is the least at one k-point, among the states within 0.1 eV of the edge.", "The moments are held in their order, which a real crystal may have lost at 300 K. Another order, even of nearly the same energy, can halve or double a heavy mass.", "These masses can depend strongly on the U, and with the same U two codes differed by a quarter in one of our tests. Real carriers in such a crystal may hop as small polarons, which are left out.", "The remaining notes are on the crystal's structure and ground state.", "In our tests on oxides, the gap in r²SCAN with a U missed measured ones by 0.5 eV on average, and was about as often too wide as too narrow.", "r²SCAN+U can choose the wrong magnetic order, or give one to a crystal that really has none."], "caution": "Some of these results are doubtful; see the notes after them.", "structure": {"cell": {"a": 5.941, "c": 8.427}, "sites": [["Co", "4a", 0, 0.2416, 0], ["Ga", "4c", 0.2531, 0.2531, 0.375], ["Rh", "4b", 0.5, 0.2456, 0], ["O", "8d", 0.004, 0.2554, 0.7509], ["O", "8d", 0.2539, 0.4901, 0.993]], "relaxed_in": "r²SCAN+U (U = 2.3 eV on Co)", "starting_structure": "a calculated one from the Open Quantum Materials Database"}, "values": {"electron_mass_mₑ": 0.8, "electron_masses_by_direction_mₑ": {"in the ab plane": 0.57, "along c": 3.9}, "electron_density_of_states_mass_mₑ": 1.0, "effective_density_of_conduction_states_at_300_K_per_cm3": 2.6e+19, "distance_to_the_next_conduction_band_of_its_spin_eV": 0.03, "hole_mass_mₑ": 2.7, "hole_masses_by_direction_mₑ": {"in the ab plane": 2.6, "along c": 3.0}, "hole_density_of_states_mass_mₑ": 2.5, "effective_density_of_valence_states_at_300_K_per_cm3": 1e+20, "distance_to_the_next_valence_band_of_its_spin_eV": 0.08}, "ground_state": {"method": "r²SCAN+U", "program": "dft", "energy_above_hull_meV_per_atom": 33, "magnetic_order": "antiferromagnetic"}, "notes_on_the_results": {"notes": ["The gap of these bands, 1.52 eV, is well under HSE06's, 2.90, but HSE06 can overstate the gaps of such compounds, so either may be the nearer.", "The magnetic cell is twice as large as the crystal's primitive cell. That folds the bands, so the next band can be the same one, brought from another wavevector."]}, "run_times": {"this_property": ["r²SCAN+U single point with band energies, 7 runs (56 atoms, 96 k-points, spin-polarised): from 2.4 min (bands at 18 k-points) to 13 min (bands at 160 k-points) on 16 vCPUs (Intel Xeon), summing to 55 min.", "BoltzTraP2, band interpolation and Boltzmann transport (56 atoms, 34 bands, 208 irreducible k-points): 6 s on 4 vCPUs (Intel Xeon).", "Together these used 15 vCPU-hours."]}}